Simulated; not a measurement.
{"formula": "SrYSb", "space_group": "I4/mmm", "property": "relaxed structure and formation energy", "method": {"name": "r²SCAN+rVV10", "program": "dft"}, "notes": ["A learned potential took the relaxation's first steps, and DFT finished it. No distortion of lower symmetry was looked for, except any that an order of spins or orbitals brings, so the crystal may be unstable against one.", "The values with spin–orbit coupling rest on a further run, with no atom moved and the spins started along c. All the others leave it out.", "The hull is built from a list of measured and predicted phases of these elements, in the same method. Most of those were relaxed by a learned potential and then loosely by DFT, which in a few left the potential's cell as it was.", "In our tests the cohesive energies of 22 transition metals missed by 0.4 eV per atom on average, and a compound carries its elements' errors in proportion.", "The states at the Fermi level are averaged over about 0.1 eV.", "Our list of phases has no other structure of this formula, so none was compared.", "r²SCAN+rVV10 can give a metal moments that are too large, or that the real one lacks, and can choose the wrong order."], "caution": "Some of these results are doubtful; see the notes after them.", "values": {"formation_energy_eV_per_atom": -1.02, "energy_above_hull_meV_per_atom": 29, "cohesive_energy_eV_per_atom": 4.05, "band_gap_eV": 0.0, "states_at_fermi_level_per_eV_per_atom": 0.59, "unenhanced_sommerfeld_coefficient_mJ_per_K2_per_mol_of_atoms": 1.38, "density_g_per_cm3": 4.98, "volume_Å3_per_atom": 33.14, "magnetic_order": "ferromagnetic", "kind_of_order_is_decided_in_this_method": false, "net_moment_μB_per_formula_unit": 0.75, "formation_energy_with_spin_orbit_eV_per_atom": -1.02, "band_gap_with_spin_orbit_eV": 0.0, "states_at_fermi_level_with_spin_orbit_per_eV_per_atom": 0.59, "dimensions_of_bonding": 3, "is_polar": false, "nearest_neighbours_Å": {"Y–Sb": 3.26, "Sr–Sb": 3.4}, "neighbours": {"Sr": "5 Sb (1 at 3.40 and 4 at 3.49 Å), 4 Y at 3.85 Å and 4 Sr at 4.27 Å", "Y": "4 Sb at 3.26 Å, 4 Y at 3.40 Å and 4 Sr at 3.85 Å", "Sb": "4 Y at 3.26 Å and 5 Sr (1 at 3.40 and 4 at 3.49 Å)"}, "lowest_mixture_of_other_formulas": [{"formula": "Sr5Sb3", "space_group": "P6_3/mcm", "share_of_atoms": 0.533, "formation_energy_eV_per_atom": -1.224, "structure_is_from": "the Materials Project"}, {"formula": "Y5Sb3", "space_group": "P6_3/mcm", "share_of_atoms": 0.356, "formation_energy_eV_per_atom": -1.117, "structure_is_from": "the Materials Project"}, {"formula": "Y", "share_of_atoms": 0.111}], "energy_above_that_mixture_meV_per_atom": 29}, "structure": {"cell": {"a": 4.805, "c": 17.223}, "sites": [["Sr", "4e", 0, 0, 0.1748], ["Y", "4c", 0, 0.5, 0], ["Sb", "4e", 0, 0, 0.3724]], "relaxed_in": "r²SCAN+rVV10", "before_relaxation": {"source": "a calculated one from the Alexandria database", "space_group": "I4/mmm", "cell": {"a": 4.81, "c": 17.412}, "sites": [["Sr", "4e", 0, 0, 0.1744], ["Y", "4c", 0, 0.5, 0], ["Sb", "4e", 0, 0, 0.3725]]}}, "notes_on_the_results": {"notes": ["The formation energy is relative to fcc Sr (ferromagnetic in r²SCAN+rVV10, unlike the real metal; the moments lower that metal by about 8 meV per Sr atom), hcp Y (ferromagnetic in r²SCAN+rVV10, unlike the real metal; the moments lower that metal by about 40 meV per Y atom) and rhombohedral Sb.", "The magnetic order is undecided, since the lowest states are too close to rank with confidence."], "on_the_method": {"known_error": "On compounds with a large volume per atom in our tests, it missed measured formation enthalpies by 0.06 eV per atom and volumes by 1.7% on average. Its competing phases and elements may have used any of our builds. Put on one zero, their energies agreed within 0.13 meV per atom in nine of ten, but about one magnetic run in fifty ended in another state."}}, "run_times": {"relaxation_and_ground_state": ["The learned potential PET-MAD, first guess at the structure, which DFT may not use (6 atoms): 12 s on 4 vCPUs (AMD EPYC).", "r²SCAN+rVV10 single point, 6 runs (6 atoms): from 8 s (243 k-points, light settings) to 23 s (400 k-points, spin-polarised) on 4 vCPUs (AMD EPYC), summing to 84 s.", "r²SCAN+rVV10 single point, 6 runs (spin-polarised): from 8 s (12 atoms, 128 k-points, light settings) to 25 s (24 atoms, 108 k-points, light settings) on 16 vCPUs (AMD EPYC), summing to 79 s.", "r²SCAN+rVV10 relaxation (6 atoms, 243 k-points, spin-polarised, 4 steps): 12 s on 16 vCPUs (AMD EPYC).", "r²SCAN+rVV10 single point (6 atoms, 243 k-points, spin-polarised, light settings): 49 s on 4 vCPUs (AMD EPYC).", "r²SCAN+rVV10 single point with band energies (6 atoms, 400 k-points, bands at 127 k-points, spin-polarised): 15 s on 16 vCPUs (AMD EPYC).", "r²SCAN+rVV10 single point with density of states (6 atoms, 147 k-points, 1,176-point k-mesh for the density of states, spin-polarised): 15 s on 16 vCPUs (AMD EPYC).", "r²SCAN+rVV10+SOC single point with density of states (6 atoms, 147 k-points, 1,176-point k-mesh for the density of states): 25 s on 16 vCPUs (AMD EPYC).", "Together these used 49 vCPU-minutes."]}}